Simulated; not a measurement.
{"formula": "LiAlO2", "space_group": "I4_1/amd", "property": "spin–orbit splittings at the band edges", "method": {"name": "r²SCAN with spin–orbit coupling", "program": "dft", "known_error": "In our tests on 11 semiconductors with no atom heavier than tellurium, r²SCAN's split-off energies were typically 5% under the measured ones (in Carrier and Wei, arXiv:cond-mat/0403409), while its gaps are usually too narrow, and its spin splittings have had only one test against measurement (Sakano et al., arXiv:1205.3005)."}, "notes": ["The bands, and so the gap, were made self-consistent with spin–orbit coupling, with no atom moved.", "The crystal has an inversion, which with time reversal keeps every level twofold, so no band's spins are split.", "Coordinates of k are in the reciprocal axes of the conventional cell.", "The remaining notes are on the crystal's structure and ground state.", "The gap in r²SCAN is typically 20 to 30% too narrow, by our tests."], "structure": {"origin_choice": 2, "cell": {"a": 3.866, "c": 8.303}, "sites": [["Li", "4a", 0, 0.75, 0.125], ["Al", "4b", 0, 0.25, 0.375], ["O", "8e", 0, 0.25, 0.1488]], "relaxed_in": "r²SCAN", "starting_structure": "a calculated one from the Open Quantum Materials Database"}, "values": {"r²SCAN_gap_without_the_coupling_eV": 7.12, "r²SCAN_gap_with_the_coupling_eV": 7.12, "valence_top_at": "near k = (0.49, 0.49, 0.52)", "conduction_bottom_at": "Γ", "valence_spin_splitting_meV": 0, "valence_spin_splitting_coefficient_α_eV_Å": 0, "conduction_spin_splitting_meV": 0, "conduction_spin_splitting_coefficient_α_eV_Å": 0}, "ground_state": {"method": "r²SCAN", "program": "dft", "energy_above_hull_meV_per_atom": 32, "magnetic_order": "none"}, "notes_on_the_results": {"notes": ["Without the coupling, neither edge is a threefold level that lies clear of the other bands, so no split-off energy is given.", "The remaining notes are on the crystal's structure and ground state.", "The crystal lies 32 meV per atom above another structure of this formula, a measured one (COD 9009880) in space group R-3m."]}, "run_times": {"this_property": ["r²SCAN+SOC single point with band energies (8 atoms, 147 k-points, with a search for the band edges over many further k-points): 8 s on 16 vCPUs (AMD EPYC)."]}}